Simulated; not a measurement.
{"formula": "Mg4TiNb3N8", "space_group": "R-3m", "property": "optical response and colour of a metal", "method": {"name": "r²SCAN", "program": "dft", "known_error": "In our tests on 21 metals, its reflectance near 633 nm missed the measured one by 4 percentage points in the median, but by 19 to 28 in copper, TiN and AuAl₂, and in an earlier test by 38 in VN."}, "notes": ["The spectrum is that of independent particles, without local fields or spin–orbit coupling. The free electrons' damping isn't calculated, but taken as 0.1 eV. The transitions between bands are smeared by 0.1 eV, and their lifetimes, which would smooth peaks and dips, are left out.", "A reflectance is a flat surface's at normal incidence, and the colour is that of its mirror reflection in daylight. They and ε are means over polarisations. The film is free-standing and has that mean ε, and the sunlight is AM1.5G. The sphere is far smaller than the wavelength, and a value for a range is a mean over photon energy. The dip is the lowest clear local minimum from 390 to 750 nm, and its place is only rough.", "The lowest plasmon is taken as the first energy at which ε₁ rises through zero with an ε₂ under 2, or under 5 if that zero is sharp. The strongest peak of energy loss can lie far higher."], "values": {"unscreened_plasma_energy_of_free_electrons_eV": 4.54, "least_unscreened_plasma_energy_over_polarisations_eV": 2.67, "polarisation_of_plasmon_and_onset": "across c", "lowest_plasmon_eV": 1.68, "interband_onset_eV": null, "width_of_clear_window_above_plasmon_eV": 0.35, "reflectance_percent": {"450 nm": 34, "550 nm": 25, "633 nm": 15, "650 nm": 13}, "permittivity_at_633_nm": {"ε1": 5.1, "ε2": 0.69}, "dip_in_reflectance": {"wavelength_nm": 700, "reflectance_percent": 8}, "interband_ε2": {"0.5 eV": 5.5, "0.75 eV": 1.1, "1 eV": 0.38, "1.25 eV": 0.23, "1.5 eV": 0.29, "2 eV": 0.56, "3 eV": 8.8, "5 eV": 4.8}, "colour_CIELAB": {"L*": 56, "a*": -6, "b*": -14, "C*": 15}, "sunlight_absorbed_by_an_opaque_piece_percent": 57, "daylight_through_a_10_nm_film_percent": 68, "width_of_hyperbolic_range_eV": 0.56, "absorption_of_a_small_sphere_in_water_um2_per_um3": {"400 to 700 nm": 8.5, "700 to 1350 nm": 18}, "mean_interband_ε2_from_800_to_2500_nm": 0.93}, "structure": {"cell": {"a": 6.092, "c": 15.351}, "sites": [["Mg", "3a", 0, 0, 0], ["Mg", "9e", 0.5, 0, 0], ["Ti", "3b", 0, 0, 0.5], ["Nb", "9d", 0.5, 0, 0.5], ["N", "6c", 0, 0, 0.2486], ["N", "18h", 0.1653, 0.8347, 0.5796]], "relaxed_in": "r²SCAN", "starting_structure": "a calculated one from the Alexandria database"}, "ground_state": {"method": "r²SCAN", "program": "dft", "energy_above_hull_meV_per_atom": 67, "magnetic_order": "none"}, "notes_on_the_results": {"notes": ["The free electrons' plasma energy is 4.54 eV (5.2 across c and 2.7 along c). The plasmon is given for light polarised across c, where the crystal conducts best. With the transitions between bands, the lowest plasmon lies at 1.68 eV, where that polarisation's ε₁ rises through zero and ε₂, with the free electrons' part, is 0.95. By axis, the lowest plasmons are: 1.68 eV across c and 1.00 eV along c.", "Up to 8 eV, the mean ε₂ of the transitions between bands has a local peak of 8.8 at 2.9 eV. For light polarised across c, the ε₂ of the transitions between bands is already over 1 at 0.3 eV, the lowest energy that is looked at, so no onset is given. But it falls under 1 higher up. Counting only energies below 5 eV, it stays there longest from 0.84 eV, and that stretch ends at 2.03 eV. It stays under 1 from the plasmon up to 2.03 eV, which is a clear window of 0.35 eV.", "At 633 nm, depending on the polarisation, it reflects 13% across c and 19% along c, a contrast of 6 points.", "Between 0.5 and 5 eV, a small sphere of it in water absorbs with its most prominent peak at 1.49 eV, where its cross-section for each volume is 92 μm² per μm³ and ε is −3.4 + 1.1i for the polarisation that absorbs most. The sphere's plasmon needs ε₁ near −3.5 and a small ε₂.", "From 1.06 eV to 1.62 eV the crystal is hyperbolic: ε₁ is negative for one polarisation and positive for another, and in both larger in size than ε₂. The loss matters least at 1.26 eV, where ε is −9.3 + 1.6i across c and 3.0 + 0.50i along c. Its lower end is set by the positive ε₁, and just beyond it ε is 0.71 + 0.76i along c. Its upper end is set by the negative ε₁, and just beyond it ε is −0.86 + 0.99i across c."]}, "run_times": {"this_property": ["r²SCAN single point with independent-particle optics (16 atoms, 7×7×7 k-mesh, 143 bands, k·p interpolation between the k-points): 1.7 min on 4 vCPUs (AMD EPYC)."]}}